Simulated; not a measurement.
{"formula": "Ba4Cu3TiO9", "space_group": "Pm-3n", "property": "band gap and magnetic moments under pressure", "method": {"name": "r²SCAN, from cells of slightly less and more volume with the shape and atoms relaxed, at 0 K", "program": "dft", "known_error": "In our tests of r²SCAN on nine mostly stiff crystals without moments, the gap's dE/d ln V was on average 1.0 eV from the measured one and its dE/dP 7 meV per GPa, though a soft crystal's error per GPa can be many times that, and those tests say nothing of a magnet's slopes."}, "notes": ["The remaining notes are on the crystal's structure and ground state.", "r²SCAN can choose the wrong magnetic order, or give one to a crystal that really has none."], "caution": "Some of these results are doubtful; see the notes after them.", "structure": {"cell": {"a": 7.876}, "sites": [["Ba", "8e", 0.25, 0.25, 0.25], ["Cu", "6b", 0, 0.5, 0.5], ["Ti", "2a", 0, 0, 0], ["O", "6c", 0.25, 0, 0.5], ["O", "12f", 0.2538, 0, 0]], "relaxed_in": "r²SCAN", "starting_structure": "a calculated one from the Materials Project"}, "values": {"gap_slope_with_pressure_meV_per_GPa": -0.2, "gap_slope_with_log_volume_eV": 0.03, "least_direct_gap_slope_with_log_volume_eV": 0.07, "log_moment_slope_with_log_volume": 0.41, "hydrostatic_bulk_modulus_GPa": 131}, "ground_state": {"method": "r²SCAN", "program": "dft", "energy_above_hull_meV_per_atom": 23, "band_gap_eV": 0.71, "magnetic_order": "antiferromagnetic"}, "notes_on_the_results": {"notes": ["With 2% less and more volume (steps of 0.02 in ln V), and the shape and atoms relaxed, in the same magnetic order, the pressure changes by +2.73 and −2.49 GPa, which is a bulk modulus of 131 GPa.", "The r²SCAN gap changes by −2 meV when squeezed and by −1 meV when stretched, so dE/d ln V is 0.03 eV and dE/dP is −0.2 meV per GPa. The two sides differ, so that slope is rough.", "The least direct gap changes by −2 meV when squeezed and by 0 meV when stretched, so its dE/d ln V is 0.07 eV and its dE/dP is −0.5 meV per GPa. The two sides differ, so that slope is rough.", "The integral of the spin density's size, which is 0.14 μB per atom, changes by −0.84% when squeezed and by +0.78% when stretched, so d ln m/d ln V is 0.41.", "A slope of under 1 eV in the volume is within the method's error, so even its sign is unsure.", "The remaining notes are on the crystal's structure and ground state.", "Without a U, the gap in r²SCAN of a compound with moments on an open d shell can be several times too narrow."]}, "run_times": {"this_property": ["r²SCAN relaxation in a fixed cell, 3 runs (34 atoms, 5×5×5 k-mesh, spin-polarised, 3 steps): 39 to 48 s each on 16 vCPUs (Intel Xeon), summing to 2.1 min.", "r²SCAN single point with band energies, 4 runs (34 atoms, 5×5×5 k-mesh, spin-polarised): from 16 s (bands at 20 k-points) to 39 s (bands at 19 k-points) on 16 vCPUs, summing to 96 s.", "Together these used 59 vCPU-minutes."]}}